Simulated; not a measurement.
{"formula": "SrTiF6", "space_group": "Fm-3m", "property": "large polarons", "method": {"name": "r²SCAN, by Fröhlich's model and Feynman's solution of it, from the band masses, the Born charges and the vibrations at Γ", "program": "dft", "known_error": "In our tests on six simple semiconductors and halides, the electrons' coupling lay within 20% of the value that follows from measurements in five (listed by Devreese, arXiv:cond-mat/0004497) and was half of it in CuCl (whose measured phonon we took from memory), and holes, edges of d or f bands and compounds of Pb, Bi or Po weren't tested."}, "notes": ["Masses are in electron masses, at the polar phonons' energy from each band edge, and α is the Fröhlich coupling. The model leaves out short-range forces, which can trap a carrier whatever its α.", "The remaining notes are on the crystal's structure and ground state.", "The gap of a halide in r²SCAN is typically 25 to 35% too narrow, by our tests."], "caution": "Some of these results are doubtful; see the notes after them.", "values": {"electron_frohlich_coupling": null, "electron_polaron_binding_meV": null, "electron_polaron_mass_m_e": null, "hole_frohlich_coupling": null, "hole_polaron_binding_meV": null, "hole_polaron_mass_m_e": null, "mean_longitudinal_polar_phonon_meV": null}, "structure": {"cell": {"a": 8.571}, "sites": [["Sr", "4a", 0, 0, 0], ["Ti", "4b", 0.5, 0.5, 0.5], ["F", "24e", 0.2817, 0, 0]], "relaxed_in": "r²SCAN", "starting_structure": "a calculated one, made by putting other elements into a structure from the Materials Project or the Crystallography Open Database and relaxing it with the learned potential PET-OMat"}, "ground_state": {"method": "r²SCAN", "program": "dft", "energy_above_hull_meV_per_atom": 14, "magnetic_order": "none"}, "notes_on_the_results": {"notes": ["A vibration at Γ is too near zero to tell whether the crystal would distort. It lies at 14i cm⁻¹, and its kinetic energy is 100% F.", "ε∞ is 1.97. What follows is for the undistorted crystal, and leaves out any vibration that stays imaginary with the long wave's own field. By the others, 1/ε∞ − 1/ε₀, as a mean over directions, is 0.326. The longitudinal polar modes that screen most lie between 25 and 85 meV. One mean stands for them only roughly. Of all this, only ε∞ counts as a value.", "Electrons, at Γ: the conductivity mass is 6.6, and α uses ⟨√m⟩² = 9.1, over 3 bands. Summed over the polar modes, α is 16.78, and with a mean phonon of 51 meV the length √(ħ/2mω) is 2.9 Å. The polaron is bound by 1670 meV, and its mass is 13000. The bands' mixing, which is left out, would make the polaron heavier. By direction and band, the masses run from about 4.4 to 110 or more, so one mass stands for them only roughly. The polaron's binding and mass are unsure, since so strongly coupled a carrier may well trap itself and hop, which a large polaron's model doesn't describe. None of these numbers for the electrons counts as a value, since the crystal may distort.", "Holes, at Γ: the conductivity mass is 7.2, and α uses ⟨√m⟩² = 9.5, over 3 bands. Summed over the polar modes, α is 17.15, and with a mean phonon of 51 meV the length √(ħ/2mω) is 2.8 Å. The polaron is bound by 1730 meV, and its mass is 16000. With the band's anisotropy, the coupling is taken to add to the polaron's mass as α = 19.01 would in a round band. The bands' mixing, which is left out, would make the polaron heavier. By direction and band, the masses run from about 4.4 to 110 or more, so one mass stands for them only roughly. The polaron's binding and mass are unsure, since so strongly coupled a carrier may well trap itself and hop, which a large polaron's model doesn't describe. None of these numbers for the holes counts as a value, since the crystal may distort.", "The remaining notes are on the crystal's structure and ground state.", "The crystal lies 14 meV per atom above another structure of this formula, one built by analogy with a form of BaTiF₆, in space group R-3m."]}, "run_times": {"this_property": ["r²SCAN DFPT Γ-point phonons, permittivity and Born charges with their ground state (8 atoms, 4×4×4 k-mesh, further k-points of its own for the field's response): 27 s on 4 vCPUs (AMD EPYC).", "r²SCAN single point with band energies (8 atoms, 4×4×4 k-mesh, bands at 49 k-points): 8 s on 4 vCPUs (AMD EPYC).", "Together these used 2.3 vCPU-minutes."]}}